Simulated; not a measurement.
{"series": "on α-cristobalite SiO₂(101) with 4.9 single silanols per nm²: first a precursor of Al binds at O–H and loses Me as CH₄; and in this step NH₃ replaces the grafted group's Me with NH₂, releasing CH₄", "what_changes": "the rest of the precursor", "about": "These values are gathered from the members' own records, and the series may have further members that aren't given here. A pair of members is compared in the methods that have both. The methods disagree on it if two put it in opposite orders, each by more than any stated margin, and it's otherwise too close to tell if one is within that margin. Signs are counted likewise. A percentage is null where the mean size is within the margin. Agreement between methods doesn't show that they're right.", "quantities": [{"quantity": "the barrier from the lowest earlier minimum on the surface to the saddle, in eV", "methods_and_checks": ["Plane-wave PAW DFT on slabs in the DFT code, with no zero-point terms. A learned potential proposed the structures, r²SCAN+rVV10 converged them, and any other method is a single point on those. This sort of step missed our check against measurements. Against 4 measured apparent activation energies, of silanes with silica's OH and of water with Al–CH₃, with zero-point terms added, r²SCAN+rVV10 was off by 0.27 eV on average (31% of their mean size), and too low in 2. On the same structures the error was 0.26 eV (30%) in HSE06-D3(BJ), 0.28 eV (33%) in rev-vdW-DF2, 0.48 eV (56%) in RPBE. Of 5 differences over 0.3 eV between those cases, r²SCAN+rVV10 had the right sign in 3, and was off by 0.45 eV (55%) on average. One reference was measured in supercritical CO₂, and one is our slope through two measured rates. No barrier of a metal precursor, or on a nitride, was checked. As a rough test of energies, one molecule's ligand exchanges in r²SCAN+rVV10 released this share of a whole cycle's measured heat, which includes the film's condensation: 72% for Al₂O₃. RPBE has no dispersion term, so can put a state that dispersion binds, as it does a large adsorbed molecule, far too high. The methods' agreement is therefore also counted without it. A value “on a cluster” is a hybrid's on the slab, corrected to the named method on a cluster that is cut from it, and so isn't independent of that hybrid's."], "members": [{"member": "AlMe₂(OiPr) monomer", "r²SCAN+rVV10": 1.79, "CCSD(T) on a cluster": 1.99, "HSE06-D3(BJ)": 1.85, "rev-vdW-DF2": 1.75, "RPBE": 1.75, "ωB97M-V": 1.94}, {"member": "AlMe₂Cl monomer", "r²SCAN+rVV10": 1.29, "CCSD(T) on a cluster": 1.49, "HSE06-D3(BJ)": 1.37, "rev-vdW-DF2": 1.25, "RPBE": 1.38, "ωB97M-V": 1.47}, {"member": "AlMe₃ monomer", "note": "Its own record lists a doubt.", "r²SCAN+rVV10": 0.84, "CCSD(T) on a cluster": 1.08, "HSE06-D3(BJ)": 0.94, "rev-vdW-DF2": 0.83, "RPBE": 1.0, "ωB97M-V": 1.04}], "agreement": {"margin": 0.03, "all methods but CCSD(T) on a cluster and RPBE": {"on_each_member's_sign": {"agree": 3, "disagree": 0}, "on_each_pair's_order": {"agree": 3, "disagree": 0}}, "all methods": {"on_each_member's_sign": {"agree": 3, "disagree": 0}, "on_each_pair's_order": {"agree": 3, "disagree": 0}}, "HSE06-D3(BJ) against r²SCAN+rVV10": {"on_each_member's_sign": {"agree": 3, "disagree": 0}, "on_each_pair's_order": {"agree": 3, "disagree": 0}, "mean_difference": 0.08, "mean_absolute_difference_as_percent_of_the_mean_size": 6.1, "mean_absolute_difference_in_changes_between_members_as_percent_of_their_mean_size": 4.2}, "rev-vdW-DF2 against r²SCAN+rVV10": {"on_each_member's_sign": {"agree": 3, "disagree": 0}, "on_each_pair's_order": {"agree": 3, "disagree": 0}, "mean_difference": -0.03, "mean_absolute_difference_as_percent_of_the_mean_size": 2.3, "mean_absolute_difference_in_changes_between_members_as_percent_of_their_mean_size": 3.2}, "ωB97M-V against r²SCAN+rVV10": {"on_each_member's_sign": {"agree": 3, "disagree": 0}, "on_each_pair's_order": {"agree": 3, "disagree": 0}, "mean_difference": 0.177, "mean_absolute_difference_as_percent_of_the_mean_size": 13.5, "mean_absolute_difference_in_changes_between_members_as_percent_of_their_mean_size": 5.3}, "CCSD(T) on a cluster against r²SCAN+rVV10": {"on_each_member's_sign": {"agree": 3, "disagree": 0}, "on_each_pair's_order": {"agree": 3, "disagree": 0}, "mean_difference": 0.213, "mean_absolute_difference_as_percent_of_the_mean_size": 16.3, "mean_absolute_difference_in_changes_between_members_as_percent_of_their_mean_size": 4.2}, "RPBE against r²SCAN+rVV10": {"on_each_member's_sign": {"agree": 3, "disagree": 0}, "on_each_pair's_order": {"agree": 3, "disagree": 0}, "mean_difference": 0.07, "mean_absolute_difference_as_percent_of_the_mean_size": 7.4, "mean_absolute_difference_in_changes_between_members_as_percent_of_their_mean_size": 21.1}}}, {"quantity": "the largest rise on the whole way from the reactants to the products, any desorption included, in eV", "methods_and_checks": ["Plane-wave PAW DFT on slabs in the DFT code, with no zero-point terms. A learned potential proposed the structures, r²SCAN+rVV10 converged them, and any other method is a single point on those. This sort of step missed our check against measurements. Against 4 measured apparent activation energies, of silanes with silica's OH and of water with Al–CH₃, with zero-point terms added, r²SCAN+rVV10 was off by 0.27 eV on average (31% of their mean size), and too low in 2. On the same structures the error was 0.26 eV (30%) in HSE06-D3(BJ), 0.28 eV (33%) in rev-vdW-DF2, 0.48 eV (56%) in RPBE. Of 5 differences over 0.3 eV between those cases, r²SCAN+rVV10 had the right sign in 3, and was off by 0.45 eV (55%) on average. One reference was measured in supercritical CO₂, and one is our slope through two measured rates. No barrier of a metal precursor, or on a nitride, was checked. As a rough test of energies, one molecule's ligand exchanges in r²SCAN+rVV10 released this share of a whole cycle's measured heat, which includes the film's condensation: 72% for Al₂O₃. RPBE has no dispersion term, so can put a state that dispersion binds, as it does a large adsorbed molecule, far too high. The methods' agreement is therefore also counted without it. A value “on a cluster” is a hybrid's on the slab, corrected to the named method on a cluster that is cut from it, and so isn't independent of that hybrid's."], "members": [{"member": "AlMe₂(OiPr) monomer", "r²SCAN+rVV10": 1.79, "CCSD(T) on a cluster": 1.99, "HSE06-D3(BJ)": 1.85, "rev-vdW-DF2": 1.75, "RPBE": 1.75, "ωB97M-V": 1.94}, {"member": "AlMe₂Cl monomer", "r²SCAN+rVV10": 1.29, "CCSD(T) on a cluster": 1.49, "HSE06-D3(BJ)": 1.37, "rev-vdW-DF2": 1.25, "RPBE": 1.38, "ωB97M-V": 1.47}, {"member": "AlMe₃ monomer", "note": "Its own record lists a doubt.", "r²SCAN+rVV10": 0.84, "CCSD(T) on a cluster": 1.08, "HSE06-D3(BJ)": 0.94, "rev-vdW-DF2": 0.83, "RPBE": 1.0, "ωB97M-V": 1.04}], "agreement": {"margin": 0.03, "all methods but CCSD(T) on a cluster and RPBE": {"on_each_member's_sign": {"agree": 3, "disagree": 0}, "on_each_pair's_order": {"agree": 3, "disagree": 0}}, "all methods": {"on_each_member's_sign": {"agree": 3, "disagree": 0}, "on_each_pair's_order": {"agree": 3, "disagree": 0}}, "HSE06-D3(BJ) against r²SCAN+rVV10": {"on_each_member's_sign": {"agree": 3, "disagree": 0}, "on_each_pair's_order": {"agree": 3, "disagree": 0}, "mean_difference": 0.08, "mean_absolute_difference_as_percent_of_the_mean_size": 6.1, "mean_absolute_difference_in_changes_between_members_as_percent_of_their_mean_size": 4.2}, "rev-vdW-DF2 against r²SCAN+rVV10": {"on_each_member's_sign": {"agree": 3, "disagree": 0}, "on_each_pair's_order": {"agree": 3, "disagree": 0}, "mean_difference": -0.03, "mean_absolute_difference_as_percent_of_the_mean_size": 2.3, "mean_absolute_difference_in_changes_between_members_as_percent_of_their_mean_size": 3.2}, "ωB97M-V against r²SCAN+rVV10": {"on_each_member's_sign": {"agree": 3, "disagree": 0}, "on_each_pair's_order": {"agree": 3, "disagree": 0}, "mean_difference": 0.177, "mean_absolute_difference_as_percent_of_the_mean_size": 13.5, "mean_absolute_difference_in_changes_between_members_as_percent_of_their_mean_size": 5.3}, "CCSD(T) on a cluster against r²SCAN+rVV10": {"on_each_member's_sign": {"agree": 3, "disagree": 0}, "on_each_pair's_order": {"agree": 3, "disagree": 0}, "mean_difference": 0.213, "mean_absolute_difference_as_percent_of_the_mean_size": 16.3, "mean_absolute_difference_in_changes_between_members_as_percent_of_their_mean_size": 4.2}, "RPBE against r²SCAN+rVV10": {"on_each_member's_sign": {"agree": 3, "disagree": 0}, "on_each_pair's_order": {"agree": 3, "disagree": 0}, "mean_difference": 0.07, "mean_absolute_difference_as_percent_of_the_mean_size": 7.4, "mean_absolute_difference_in_changes_between_members_as_percent_of_their_mean_size": 21.1}}}, {"quantity": "the saddle's energy from the gas, in eV", "methods_and_checks": ["Plane-wave PAW DFT on slabs in the DFT code, with no zero-point terms. A learned potential proposed the structures, r²SCAN+rVV10 converged them, and any other method is a single point on those. This sort of step missed our check against measurements. Against 4 measured apparent activation energies, of silanes with silica's OH and of water with Al–CH₃, with zero-point terms added, r²SCAN+rVV10 was off by 0.27 eV on average (31% of their mean size), and too low in 2. On the same structures the error was 0.26 eV (30%) in HSE06-D3(BJ), 0.28 eV (33%) in rev-vdW-DF2, 0.48 eV (56%) in RPBE. Of 5 differences over 0.3 eV between those cases, r²SCAN+rVV10 had the right sign in 3, and was off by 0.45 eV (55%) on average. One reference was measured in supercritical CO₂, and one is our slope through two measured rates. No barrier of a metal precursor, or on a nitride, was checked. As a rough test of energies, one molecule's ligand exchanges in r²SCAN+rVV10 released this share of a whole cycle's measured heat, which includes the film's condensation: 72% for Al₂O₃. RPBE has no dispersion term, so can put a state that dispersion binds, as it does a large adsorbed molecule, far too high. The methods' agreement is therefore also counted without it. A value “on a cluster” is a hybrid's on the slab, corrected to the named method on a cluster that is cut from it, and so isn't independent of that hybrid's."], "members": [{"member": "AlMe₂(OiPr) monomer", "r²SCAN+rVV10": 0.74, "CCSD(T) on a cluster": 1.01, "HSE06-D3(BJ)": 0.81, "rev-vdW-DF2": 0.78, "RPBE": 1.02, "ωB97M-V": 0.96}, {"member": "AlMe₂Cl monomer", "r²SCAN+rVV10": 0.03, "CCSD(T) on a cluster": 0.28, "HSE06-D3(BJ)": 0.08, "rev-vdW-DF2": 0.07, "RPBE": 0.38, "ωB97M-V": 0.27}, {"member": "AlMe₃ monomer", "note": "Its own record lists a doubt.", "r²SCAN+rVV10": -0.16, "CCSD(T) on a cluster": 0.1, "HSE06-D3(BJ)": -0.1, "rev-vdW-DF2": -0.14, "RPBE": 0.18, "ωB97M-V": 0.08}], "agreement": {"margin": 0.03, "all methods but CCSD(T) on a cluster and RPBE": {"on_each_member's_sign": {"agree": 1, "disagree": 1, "too_close_to_tell": 1}, "on_each_pair's_order": {"agree": 3, "disagree": 0}}, "all methods": {"on_each_member's_sign": {"agree": 1, "disagree": 1, "too_close_to_tell": 1}, "on_each_pair's_order": {"agree": 3, "disagree": 0}}, "HSE06-D3(BJ) against r²SCAN+rVV10": {"on_each_member's_sign": {"agree": 2, "disagree": 0, "too_close_to_tell": 1}, "on_each_pair's_order": {"agree": 3, "disagree": 0}, "mean_difference": 0.06, "mean_absolute_difference_as_percent_of_the_mean_size": 19.4, "mean_absolute_difference_in_changes_between_members_as_percent_of_their_mean_size": 2.2}, "rev-vdW-DF2 against r²SCAN+rVV10": {"on_each_member's_sign": {"agree": 2, "disagree": 0, "too_close_to_tell": 1}, "on_each_pair's_order": {"agree": 3, "disagree": 0}, "mean_difference": 0.0333, "mean_absolute_difference_as_percent_of_the_mean_size": 10.8, "mean_absolute_difference_in_changes_between_members_as_percent_of_their_mean_size": 2.2}, "ωB97M-V against r²SCAN+rVV10": {"on_each_member's_sign": {"agree": 1, "disagree": 1, "too_close_to_tell": 1}, "on_each_pair's_order": {"agree": 3, "disagree": 0}, "mean_difference": 0.233, "mean_absolute_difference_as_percent_of_the_mean_size": 75.3, "mean_absolute_difference_in_changes_between_members_as_percent_of_their_mean_size": 2.2}, "CCSD(T) on a cluster against r²SCAN+rVV10": {"on_each_member's_sign": {"agree": 1, "disagree": 1, "too_close_to_tell": 1}, "on_each_pair's_order": {"agree": 3, "disagree": 0}, "mean_difference": 0.26, "mean_absolute_difference_as_percent_of_the_mean_size": 83.9, "mean_absolute_difference_in_changes_between_members_as_percent_of_their_mean_size": 2.2}, "RPBE against r²SCAN+rVV10": {"on_each_member's_sign": {"agree": 1, "disagree": 1, "too_close_to_tell": 1}, "on_each_pair's_order": {"agree": 3, "disagree": 0}, "mean_difference": 0.323, "mean_absolute_difference_as_percent_of_the_mean_size": 104.3, "mean_absolute_difference_in_changes_between_members_as_percent_of_their_mean_size": 7.8}}}, {"quantity": "the adsorption energy, in eV", "methods_and_checks": ["Plane-wave PAW DFT on slabs in the DFT code, with no zero-point terms. A learned potential proposed the structures, r²SCAN+rVV10 converged them, and any other method is a single point on those. This sort of step missed our check against measurements. Against 4 measured apparent activation energies, of silanes with silica's OH and of water with Al–CH₃, with zero-point terms added, r²SCAN+rVV10 was off by 0.27 eV on average (31% of their mean size), and too low in 2. On the same structures the error was 0.26 eV (30%) in HSE06-D3(BJ), 0.28 eV (33%) in rev-vdW-DF2, 0.48 eV (56%) in RPBE. Of 5 differences over 0.3 eV between those cases, r²SCAN+rVV10 had the right sign in 3, and was off by 0.45 eV (55%) on average. One reference was measured in supercritical CO₂, and one is our slope through two measured rates. No barrier of a metal precursor, or on a nitride, was checked. As a rough test of energies, one molecule's ligand exchanges in r²SCAN+rVV10 released this share of a whole cycle's measured heat, which includes the film's condensation: 72% for Al₂O₃. RPBE has no dispersion term, so can put a state that dispersion binds, as it does a large adsorbed molecule, far too high. The methods' agreement is therefore also counted without it. A value “on a cluster” is a hybrid's on the slab, corrected to the named method on a cluster that is cut from it, and so isn't independent of that hybrid's."], "members": [{"member": "AlMe₂(OiPr) monomer", "note": "In its adsorbed state a bond of the surface's own has already changed.", "r²SCAN+rVV10": -1.05, "CCSD(T) on a cluster": -0.98, "HSE06-D3(BJ)": -1.04, "rev-vdW-DF2": -0.97, "RPBE": -0.73, "ωB97M-V": -0.98}, {"member": "AlMe₂Cl monomer", "note": "In its adsorbed state a bond of the surface's own has already changed.", "r²SCAN+rVV10": -1.26, "CCSD(T) on a cluster": -1.2, "HSE06-D3(BJ)": -1.29, "rev-vdW-DF2": -1.18, "RPBE": -1.0, "ωB97M-V": -1.2}, {"member": "AlMe₃ monomer", "note": "Its own record lists a doubt. In its adsorbed state a bond of the surface's own has already changed.", "r²SCAN+rVV10": -0.99, "CCSD(T) on a cluster": -0.98, "HSE06-D3(BJ)": -1.05, "rev-vdW-DF2": -0.97, "RPBE": -0.82, "ωB97M-V": -0.96}], "agreement": {"margin": 0.03, "all methods but CCSD(T) on a cluster and RPBE": {"on_each_member's_sign": {"agree": 3, "disagree": 0}, "on_each_pair's_order": {"agree": 2, "disagree": 0, "too_close_to_tell": 1}}, "all methods": {"on_each_member's_sign": {"agree": 3, "disagree": 0}, "on_each_pair's_order": {"agree": 2, "disagree": 1}}, "HSE06-D3(BJ) against r²SCAN+rVV10": {"on_each_member's_sign": {"agree": 3, "disagree": 0}, "on_each_pair's_order": {"agree": 2, "disagree": 0, "too_close_to_tell": 1}, "mean_difference": -0.0267, "mean_absolute_difference_as_percent_of_the_mean_size": 3.0, "mean_absolute_difference_in_changes_between_members_as_percent_of_their_mean_size": 25.9}, "rev-vdW-DF2 against r²SCAN+rVV10": {"on_each_member's_sign": {"agree": 3, "disagree": 0}, "on_each_pair's_order": {"agree": 2, "disagree": 0, "too_close_to_tell": 1}, "mean_difference": 0.06, "mean_absolute_difference_as_percent_of_the_mean_size": 5.5, "mean_absolute_difference_in_changes_between_members_as_percent_of_their_mean_size": 22.2}, "ωB97M-V against r²SCAN+rVV10": {"on_each_member's_sign": {"agree": 3, "disagree": 0}, "on_each_pair's_order": {"agree": 2, "disagree": 0, "too_close_to_tell": 1}, "mean_difference": 0.0533, "mean_absolute_difference_as_percent_of_the_mean_size": 4.8, "mean_absolute_difference_in_changes_between_members_as_percent_of_their_mean_size": 14.8}, "CCSD(T) on a cluster against r²SCAN+rVV10": {"on_each_member's_sign": {"agree": 3, "disagree": 0}, "on_each_pair's_order": {"agree": 2, "disagree": 0, "too_close_to_tell": 1}, "mean_difference": 0.0467, "mean_absolute_difference_as_percent_of_the_mean_size": 4.2, "mean_absolute_difference_in_changes_between_members_as_percent_of_their_mean_size": 22.2}, "RPBE against r²SCAN+rVV10": {"on_each_member's_sign": {"agree": 3, "disagree": 0}, "on_each_pair's_order": {"agree": 2, "disagree": 1}, "mean_difference": 0.25, "mean_absolute_difference_as_percent_of_the_mean_size": 22.7, "mean_absolute_difference_in_changes_between_members_as_percent_of_their_mean_size": 55.6}}}, {"quantity": "the reaction energy, in eV", "methods_and_checks": ["Plane-wave PAW DFT on slabs in the DFT code, with no zero-point terms. A learned potential proposed the structures, r²SCAN+rVV10 converged them, and any other method is a single point on those. This sort of step missed our check against measurements. Against 4 measured apparent activation energies, of silanes with silica's OH and of water with Al–CH₃, with zero-point terms added, r²SCAN+rVV10 was off by 0.27 eV on average (31% of their mean size), and too low in 2. On the same structures the error was 0.26 eV (30%) in HSE06-D3(BJ), 0.28 eV (33%) in rev-vdW-DF2, 0.48 eV (56%) in RPBE. Of 5 differences over 0.3 eV between those cases, r²SCAN+rVV10 had the right sign in 3, and was off by 0.45 eV (55%) on average. One reference was measured in supercritical CO₂, and one is our slope through two measured rates. No barrier of a metal precursor, or on a nitride, was checked. As a rough test of energies, one molecule's ligand exchanges in r²SCAN+rVV10 released this share of a whole cycle's measured heat, which includes the film's condensation: 72% for Al₂O₃. RPBE has no dispersion term, so can put a state that dispersion binds, as it does a large adsorbed molecule, far too high. The methods' agreement is therefore also counted without it. A value “on a cluster” is a hybrid's on the slab, corrected to the named method on a cluster that is cut from it, and so isn't independent of that hybrid's."], "members": [{"member": "AlMe₂(OiPr) monomer", "r²SCAN+rVV10": -0.95, "HSE06-D3(BJ)": -0.86, "rev-vdW-DF2": -0.87, "RPBE": -0.73, "ωB97M-V": -0.9}, {"member": "AlMe₂Cl monomer", "r²SCAN+rVV10": -1.11, "HSE06-D3(BJ)": -1.03, "rev-vdW-DF2": -1.04, "RPBE": -0.93, "ωB97M-V": -1.01}, {"member": "AlMe₃ monomer", "note": "Its own record lists a doubt.", "r²SCAN+rVV10": -1.23, "HSE06-D3(BJ)": -1.17, "rev-vdW-DF2": -1.23, "RPBE": -1.17, "ωB97M-V": -1.14}], "agreement": {"margin": 0.03, "all methods but RPBE": {"on_each_member's_sign": {"agree": 3, "disagree": 0}, "on_each_pair's_order": {"agree": 3, "disagree": 0}}, "all methods": {"on_each_member's_sign": {"agree": 3, "disagree": 0}, "on_each_pair's_order": {"agree": 3, "disagree": 0}}, "HSE06-D3(BJ) against r²SCAN+rVV10": {"on_each_member's_sign": {"agree": 3, "disagree": 0}, "on_each_pair's_order": {"agree": 3, "disagree": 0}, "mean_difference": 0.0767, "mean_absolute_difference_as_percent_of_the_mean_size": 7.0, "mean_absolute_difference_in_changes_between_members_as_percent_of_their_mean_size": 10.7}, "rev-vdW-DF2 against r²SCAN+rVV10": {"on_each_member's_sign": {"agree": 3, "disagree": 0}, "on_each_pair's_order": {"agree": 3, "disagree": 0}, "mean_difference": 0.05, "mean_absolute_difference_as_percent_of_the_mean_size": 4.6, "mean_absolute_difference_in_changes_between_members_as_percent_of_their_mean_size": 28.6}, "ωB97M-V against r²SCAN+rVV10": {"on_each_member's_sign": {"agree": 3, "disagree": 0}, "on_each_pair's_order": {"agree": 3, "disagree": 0}, "mean_difference": 0.08, "mean_absolute_difference_as_percent_of_the_mean_size": 7.3, "mean_absolute_difference_in_changes_between_members_as_percent_of_their_mean_size": 17.9}, "RPBE against r²SCAN+rVV10": {"on_each_member's_sign": {"agree": 3, "disagree": 0}, "on_each_pair's_order": {"agree": 3, "disagree": 0}, "mean_difference": 0.153, "mean_absolute_difference_as_percent_of_the_mean_size": 14.0, "mean_absolute_difference_in_changes_between_members_as_percent_of_their_mean_size": 57.1}}}]}